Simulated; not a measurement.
{"formula": "MnGeTeO6", "space_group": "P-31c", "property": "magnetocrystalline anisotropy and orbital moments", "method": {"name": "r²SCAN with spin–orbit coupling, by second variation with a local stand-in for r²SCAN's exchange–correlation kernel in the spins' response", "program": "dft", "known_error": "On insulators with first-row d³ or high-spin d⁵ ions in our tests, it missed the measured anisotropy by up to 0.35 meV per magnetic atom."}, "notes": ["These values belong to the calculated collinear order, which may well not be the real one, and another order would have others.", "In the calculated order, spins are opposed in all of the Mn–Mn pairs at 4.69 Å and in none at 5.01 Å. The real crystal's pattern can be another.", "Spin–orbit coupling is added to the collinear state by second variation. In r²SCAN the spin moments within atomic spheres are Mn ±4.32 μB. This calculation leaves out the U, so its moments and gap differ from the ground state's. Without spin–orbit coupling, and on a rough k-mesh, the gap is about 1.8 eV.", "The finest k-mesh has 384 points, with 118 empty bands and a smearing of 0.05 eV.", "The anisotropy is for 0 K, and includes the dipolar energy.", "The remaining notes are on the crystal's structure and ground state.", "In our tests on oxides of divalent Mn or Ni, the gap in r²SCAN with a U was mostly too narrow, by up to 1.8 eV.", "r²SCAN+U can choose the wrong magnetic order, or give one to a crystal that really has none."], "caution": "Some of these results are doubtful; see the notes after them.", "structure": {"cell": {"a": 5.012, "c": 9.389}, "sites": [["Mn", "2b", 0, 0, 0], ["Ge", "2c", "1/3", "2/3", 0.25], ["Te", "2d", "2/3", "1/3", 0.25], ["O", "12i", 0.0046, 0.3655, 0.1383]], "relaxed_in": "r²SCAN+U (U = 1.7 eV on Mn)", "starting_structure": "a calculated one from the Alexandria database"}, "values": {"anisotropy_constant_MJ_per_m3": -0.17, "anisotropy_energy_meV_per_magnetic_atom": -0.11, "easy_plane_at_right_angles_to": "c", "direction_is_clear_of_the_known_error": false}, "ground_state": {"method": "r²SCAN+U", "program": "dft", "energy_above_hull_meV_per_atom": 0, "magnetic_order": "antiferromagnetic"}, "notes_on_the_results": {"notes": ["The spins come out lying in the plane at right angles to c. Along c they cost 0.106 meV per magnetic atom more, so K = −0.167 MJ/m³. In our tests on insulators semilocal functionals have missed by as much as this K, so which direction is easiest is in some doubt.", "In meV per magnetic atom, the energy along [1 −1 0] less that along c is made of −0.015 from spin–orbit coupling in second variation and −0.091 from the dipolar fields of every atom's moment, an anion's too (without a sample's shape). Half the change in each element's spin–orbit energy is Mn −0.005, Ge −0.001, Te −0.005, O −0.005. That splits what two elements cause together equally between them, and would add up to the first part if second order were exact.", "Orbital moments within atomic spheres are all under 0.002 μB.", "The remaining notes are on the crystal's structure and ground state.", "In rougher runs, whose k-points may differ, another magnetic order lies only 1.4 meV per Mn above the one that is given, and has a gap in r²SCAN+U that is about 0.4 eV narrower."]}, "run_times": {"this_property": ["r²SCAN single point with force-theorem magnetic anisotropy (18 atoms, 48 k-points, spin-polarised): 44 s on 4 vCPUs (AMD EPYC).", "r²SCAN single point with force-theorem magnetic anisotropy (18 atoms, 48 k-points, 384-point k-mesh for the non-self-consistent bands, spin-polarised): 47 s on 16 vCPUs (AMD EPYC).", "pymatgen, Ewald sums of magnetic dipoles: 1 s on 4 vCPUs (AMD EPYC).", "Together these used 16 vCPU-minutes."]}}